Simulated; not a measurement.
{"formula": "Ni2GaSbO6", "space_group": "R3", "property": "surface energy and band edges", "of": {"face": "(0 1 -1 5)", "terminations": ["O, with NiSbO at 0.46 Å, O at 0.92 Å, O at 1.16 Å and NiGaO at 1.66 Å beneath it as cut", "O, with NiGaO at 0.42 Å beneath it as cut"]}, "method": {"name": "r²SCAN+U (U = 2.4 eV on Ni) on a slab", "program": "dft"}, "notes": ["The cut breaks 11.3 Ni–O (2.03 to 2.12 Å), 6.8 Ga–O (1.93 to 2.10 Å) and 4.5 Sb–O (2.04 Å) bonds per nm², for the two new faces together.", "The slab's two sides differ, so its energy and stress are their means, and any pair of numbers is in the order of the terminations.", "With a U, the d or f electrons at a face may have several states, and no other was sought.", "The slab is bare and stoichiometric. A learned potential (PET-OMat) chose its cut.", "The values leave out spin–orbit coupling.", "The remaining notes are on the crystal's structure and ground state.", "In our tests on oxides of divalent Mn or Ni, the gap in r²SCAN with a U was mostly too narrow, by up to 1.8 eV.", "r²SCAN+U can choose the wrong magnetic order, or give one to a crystal that really has none."], "caution": "Some of these results are doubtful; see the notes after them.", "values": {"mean_surface_energy_J_per_m2": null, "ionisation_energy_eV": null, "electron_affinity_eV": null}, "structure": {"cell": {"a": 5.109, "c": 13.673}, "sites": [["Ni", "3a", 0, 0, 0], ["Ni", "3a", 0, 0, 0.4968], ["Ga", "3a", 0, 0, 0.2068], ["Sb", "3a", 0, 0, 0.7008], ["O", "9b", 0.0399, 0.6829, 0.2695], ["O", "9b", 0.0403, 0.3559, 0.7695]], "relaxed_in": "r²SCAN+U (U = 2.4 eV on Ni)", "starting_structure": "a calculated one from the Alexandria database", "slab": {"atoms": 80, "thickness_A": 18.6, "surface_cell": {"a": 5.11, "b": 9.04, "gamma": 73.6}}}, "ground_state": {"method": "r²SCAN+U", "program": "dft", "energy_above_hull_meV_per_atom": 34, "magnetic_order": "ferrimagnetic"}, "notes_on_the_results": {"notes": ["As cut, the slab has an electric field inside, from a polar cut or from charge that passes between its sides, and it wasn't relaxed. Another termination of this face needn't have one. Such a field tilts a slab's levels, and makes its energy depend on its thickness. So its figures are unreliable, and none is given as a value.", "The remaining notes are on the crystal's structure and ground state.", "Its opposed Ni moments are equal, as in an antiferromagnet, and it counts as ferrimagnetic only because no symmetry relates their sites."], "on_the_method": {"known_error": "None applies, since it gives no value."}}, "run_times": {"this_property": ["The learned potential PET-OMat, first guess at the structure, which DFT may not use (10 atoms): 12 s on 4 vCPUs (Intel Xeon).", "The learned potential PET-OMat, screening and relaxations of candidate slabs, 6 runs (at most 96 atoms): from 50 s (1 face) to 3.0 min (14 faces) on 16 vCPUs, summing to 9.5 min.", "r²SCAN+U single point, 22 runs (spin-polarised): from 14 s (10 atoms, 336 k-points) to 12 min (90 atoms, 55 k-points, cell with vacuum) on 16 vCPUs, summing to 71 min.", "r²SCAN+U single point, 6 runs (10 atoms, spin-polarised): from 20 s (108 k-points) to 40 s (132 k-points) on 4 vCPUs (Intel Xeon), summing to 3.0 min.", "r²SCAN+U relaxation in a fixed cell, 2 runs (spin-polarised, cell with vacuum, 5 steps): 1.8 min (60 atoms, 15 k-points) and 1.9 min (40 atoms, 9 k-points) on 16 vCPUs.", "r²SCAN+U single point with band energies (60 atoms, 24 k-points, bands at 29 k-points, spin-polarised, cell with vacuum): 3.2 min on 16 vCPUs (AMD EPYC).", "r²SCAN+U single point with band energies (10 atoms, 4×4×4 k-mesh, bands at 1 k-point, spin-polarised): 12 s on 4 vCPUs (Intel Xeon).", "HSE06 single point with band energies (10 atoms, 4×4×4 k-mesh, bands at 1 k-point, spin-polarised): 34 s on 16 vCPUs (AMD EPYC).", "HSE06 single point (40 atoms, 9 k-points, spin-polarised, cell with vacuum): 3.9 min on 16 vCPUs (AMD EPYC).", "Together these used 25 vCPU-hours.", "These runs were for 7 cuts of its faces together."]}}